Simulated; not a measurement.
{"formula": "La3MnAl3Si2", "space_group": "P-62m", "property": "relaxed structure and formation energy", "method": {"name": "r²SCAN", "program": "dft", "known_error": "On magnetic metals in our tests, it missed measured formation enthalpies by 0.08 eV per atom and volumes by 2% on average. Its competing phases and elements may have used any of our builds. Put on one zero, their energies agreed within 0.13 meV per atom in nine of ten, but about one magnetic run in fifty ended in another state."}, "notes": ["A learned potential took the relaxation's first steps, and DFT finished it. No distortion of lower symmetry was looked for, except any that an order of spins or orbitals brings, so the crystal may be unstable against one.", "The hull is built from a list of measured and predicted phases of these elements, in the same method. Most of those were relaxed by a learned potential and then loosely by DFT, which in a few left the potential's cell as it was.", "In our tests the cohesive energies of 22 transition metals missed by 0.4 eV per atom on average, and a compound carries its elements' errors in proportion.", "The states at the Fermi level are averaged over about 0.1 eV.", "The formation energy is relative to double hcp La, antiferromagnetic δ-Mn (lower in r²SCAN than its usual form), fcc Al and diamond Si.", "Our list of phases has no other structure of this formula, so none was compared.", "r²SCAN can give a metal moments that are too large, or that the real one lacks, and can choose the wrong order."], "structure": {"cell": {"a": 7.221, "c": 4.452}, "sites": [["La", "3f", 0.4107, 0, 0], ["Mn", "1a", 0, 0, 0], ["Al", "3g", 0.767, 0, 0.5], ["Si", "2d", "1/3", "2/3", 0.5]], "relaxed_in": "r²SCAN", "before_relaxation": {"source": "a calculated one from the Alexandria database", "space_group": "P-62m", "cell": {"a": 7.164, "c": 4.435}, "sites": [["La", "3f", 0.4097, 0, 0], ["Mn", "1a", 0, 0, 0], ["Al", "3g", 0.7687, 0, 0.5], ["Si", "2d", "1/3", "2/3", 0.5]]}}, "values": {"formation_energy_eV_per_atom": -0.589, "energy_above_hull_meV_per_atom": 47, "cohesive_energy_eV_per_atom": 4.49, "band_gap_eV": 0.0, "states_at_fermi_level_per_eV_per_atom": 0.39, "unenhanced_sommerfeld_coefficient_mJ_per_K2_per_mol_of_atoms": 0.92, "density_g_per_cm3": 5.03, "volume_Å3_per_atom": 22.34, "magnetic_order": "antiferromagnetic", "kind_of_order_is_decided_in_this_method": true, "net_moment_μB_per_formula_unit": 0.0, "dimensions_of_bonding": 3, "is_polar": false, "nearest_neighbours_Å": {"Mn–Al": 2.79, "Al–Si": 2.84, "La–Mn": 2.97}, "neighbours": {"La": "1 Mn at 2.97 Å, 4 Si at 3.12 Å, 6 Al at 3.40 Å and 4 La at 3.78 Å", "Mn": "6 Al at 2.79 Å and 3 La at 2.97 Å", "Al": "2 Mn at 2.79 Å, 2 Si at 2.84 Å, 2 Al at 2.91 Å and 6 La at 3.40 Å", "Si": "3 Al at 2.84 Å and 6 La at 3.12 Å"}, "lowest_mixture_of_other_formulas": [{"formula": "La3Al2Si2", "space_group": "Immm", "share_of_atoms": 0.389, "formation_energy_eV_per_atom": -0.718, "structure_is_by_analogy": true}, {"formula": "LaAl2", "space_group": "Fd-3m", "share_of_atoms": 0.333, "formation_energy_eV_per_atom": -0.541, "structure_is_from": "the Materials Project"}, {"formula": "LaMn2Si2", "space_group": "I4/mmm", "share_of_atoms": 0.278, "formation_energy_eV_per_atom": -0.631, "structure_is_from": "the Materials Project"}], "energy_above_that_mixture_meV_per_atom": 47}, "run_times": {"relaxation_and_ground_state": ["The learned potential PET-OMat, first guess at the structure, which DFT may not use (9 atoms): 9 s on 4 vCPUs (AMD EPYC).", "r²SCAN single point, 4 runs (9 atoms, spin-polarised): from 13 s (80 k-points) to 32 s (539 k-points) on 4 vCPUs, summing to 98 s.", "r²SCAN single point, 4 runs (18 atoms, spin-polarised): from 9 s (180 k-points, light settings) to 19 s (294 k-points) on 16 vCPUs (AMD EPYC), summing to 59 s.", "r²SCAN relaxation, 2 runs (spin-polarised): 17 s (9 atoms, 243 k-points, 4 steps) and 21 s (18 atoms, 5×5×5 k-mesh, 5 steps) on 16 vCPUs (AMD EPYC).", "r²SCAN single point with band energies (18 atoms, 294 k-points, bands at 72 k-points, spin-polarised): 48 s on 16 vCPUs (AMD EPYC).", "Together these used 46 vCPU-minutes."]}}